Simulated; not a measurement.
{"formula": "EuAl2S4", "space_group": "Cccm", "property": "Bader charges", "method": {"name": "r²SCAN, with Bader's analysis of the density", "program": "our DFT code", "known_error": "In our tests on over 100 crystals, our DFT code's and VASP's mean charges of an element differed by 0.01 e in the median, and by about 0.3 e at most, in perchlorates, where our DFT code's match a calculation with all the electrons."}, "notes": ["A Bader charge is not an oxidation state: in a salt it's usually smaller, and in an alloy it also counts how the atoms share the space.", "Our own script averages the atoms' charges, and gives any maximum of the density on a bond between two like atoms of a non-metal or metalloid to those atoms.", "The remaining notes are on the crystal's structure and ground state.", "r²SCAN can make the volume of a compound of divalent Eu 5% too small.", "r²SCAN puts europium's filled 4f states too high, so the real gap may be much wider than r²SCAN's.", "r²SCAN can choose the wrong magnetic order, or give one to a crystal that really has none."], "caution": "The crystal's structure or ground state is in some doubt; see the notes after the results.", "values": {"mean_charges_e": {"Eu": 1.55, "Al": 2.35, "S": -1.56}, "mean_basin_volumes_Å3": {"Eu": 21.2, "Al": 5.1, "S": 32.1}}, "structure": {"cell": {"a": 5.941, "b": 10.419, "c": 10.451}, "sites": [["Eu", "4a", 0, 0, 0.25], ["Al", "8l", 0.0011, 0.2611, 0], ["S", "8k", 0.25, 0.25, 0.1635], ["S", "8l", 0.2332, 0.9129, 0]], "relaxed_in": "r²SCAN", "starting_structure": "a calculated one from the Materials Project"}, "ground_state": {"method": "r²SCAN", "program": "our DFT code", "energy_above_hull_meV_per_atom": 0, "magnetic_order": "ferromagnetic", "kind_of_order_is_decided_in_this_method": false}, "notes_on_the_results": {"notes": ["The remaining notes are on the crystal's structure and ground state.", "The magnetic order is undecided, since the lowest states are too close to rank with confidence.", "The gap depends on the order: in r²SCAN and on the same k-points, another state, with opposed spins and no net moment, has a gap that is 0.10 eV wider."]}, "run_times": {"this_property": ["Our DFT code, r²SCAN single point with Bader charges (14 atoms, 192 k-points, spin-polarised): 30 s on 16 vCPUs (AMD EPYC)."]}}